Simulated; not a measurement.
{"material": "amorphous Sn₇₇Ge₂₃ oxide", "nominal_atomic_percent": {"Ge": 7.67, "O": 66.67, "Sn": 25.67}, "how_its_cells_were_made": "The learned potential PET-MAD-S 1.6 cooled 6 melts of about 102 atoms (starting temperature 3400 to 3600 K) at 74 to 80 K/ps, with its pressure corrected to DFT's, to 45% of their starting temperature, and then to 300 K in a few ps. VASP, in r²SCAN+rVV10 without spin, then relaxed each glass's atoms and volume at 0 K. Springs kept the hot anions from pairing. So fast a quench leaves more disorder than a real glass has, and the composition may really crystallise or unmix.", "cell": "Number 2 of 6. One cell's values scatter about the glass's.", "atoms_in_the_cell": {"Ge": 8, "O": 68, "Sn": 26}, "structure": {"method": "A learned potential's quench, last relaxed in r²SCAN+rVV10 by our DFT code.", "cubic_cell_side_angstrom": 10.888, "positions_angstrom": {"Ge": [[1.75, 9.42, 3.95], [3.22, 6.82, 5.03], [3.27, 5.6, 9.08], [2.28, 6.19, 1.0], [9.31, 1.42, 4.3], [0.34, 3.02, 7.56], [8.96, 8.02, 7.02], [4.65, 2.76, 8.76]], "O": [[2.59, 1.74, 1.5], [8.47, 2.85, 4.98], [4.45, 1.76, 5.42], [10.83, 5.96, 9.85], [9.37, 2.62, 7.74], [10.59, 10.68, 8.08], [3.6, 9.52, 1.35], [7.31, 7.25, 7.23], [0.51, 3.87, 1.15], [7.77, 2.69, 2.55], [3.59, 2.29, 10.09], [7.45, 2.03, 0.11], [3.94, 4.25, 8.17], [8.32, 0.14, 3.69], [4.56, 6.95, 9.18], [1.54, 6.5, 5.0], [2.69, 4.88, 10.64], [10.47, 4.72, 3.94], [3.43, 10.2, 6.6], [2.56, 4.93, 2.44], [8.9, 4.06, 0.47], [1.85, 9.02, 8.17], [5.13, 0.66, 2.69], [1.96, 2.62, 4.31], [6.82, 7.52, 4.26], [9.54, 10.73, 0.9], [5.84, 8.41, 1.9], [0.21, 8.97, 10.51], [4.05, 6.58, 1.44], [0.91, 9.53, 5.44], [8.37, 9.67, 6.41], [9.38, 7.73, 5.24], [8.94, 7.4, 0.46], [6.45, 8.72, 10.18], [2.98, 10.67, 3.76], [1.48, 1.73, 7.16], [4.34, 7.33, 6.34], [6.58, 5.3, 2.99], [9.03, 8.43, 8.76], [10.15, 0.88, 5.71], [7.94, 5.32, 8.97], [2.19, 6.43, 8.04], [6.04, 4.42, 6.28], [10.3, 2.08, 2.92], [0.31, 4.26, 6.4], [4.94, 1.11, 8.21], [10.52, 7.08, 7.31], [6.39, 3.21, 8.8], [8.95, 5.85, 2.43], [5.4, 0.58, 0.15], [5.5, 3.86, 0.7], [2.46, 7.47, 10.61], [8.41, 5.27, 5.57], [1.05, 3.62, 9.01], [6.68, 6.24, 0.26], [5.9, 9.9, 4.73], [3.17, 8.23, 3.88], [4.86, 3.08, 3.01], [7.13, 1.4, 6.64], [8.13, 0.19, 9.11], [10.49, 1.93, 10.52], [5.77, 9.64, 7.61], [4.1, 9.68, 9.68], [0.67, 6.71, 1.64], [1.67, 0.57, 10.09], [4.46, 5.77, 4.39], [0.68, 9.47, 2.61], [8.58, 8.6, 2.66]], "Sn": [[7.68, 7.22, 9.57], [3.56, 1.72, 3.66], [9.19, 2.04, 1.13], [6.21, 10.61, 9.37], [1.01, 3.69, 3.07], [3.89, 8.64, 7.88], [7.96, 9.22, 4.48], [4.66, 4.95, 2.48], [10.12, 5.6, 0.72], [1.62, 2.74, 10.67], [7.12, 4.21, 10.43], [4.72, 9.6, 3.09], [10.57, 5.95, 5.61], [4.57, 8.1, 0.13], [10.59, 10.86, 10.05], [1.46, 10.67, 6.97], [0.78, 7.52, 9.07], [7.35, 7.05, 2.09], [5.3, 0.29, 6.3], [3.38, 0.3, 0.18], [8.35, 4.38, 3.66], [6.03, 2.05, 1.57], [8.86, 0.57, 7.29], [10.15, 8.81, 1.42], [7.65, 3.46, 6.88], [6.31, 6.29, 5.73]]}}, "density": {"method": "The volume that VASP's r²SCAN+rVV10 gave after the learned potential's quench.", "known_error": "It was 4% from the measured density (root mean square) in 45 oxide glasses and dense films.", "g_per_cm3": 6.12}, "thermal_conductivity": {"method": "Calculated by the harmonic theory of Allen and Feldman, in r²SCAN+rVV10 without spin, by our plane-wave PAW DFT code. That relaxed the cell's atoms again at its volume, to 0.003 eV/Å, and found its force constants by perturbation theory, at 500 eV and Γ. They were interpolated to 4×4×4 wavevectors, with the long-ranged forces of the Born charges. A mode's diffusivity sums its couplings to the others by the heat flux, and we gave that sum's delta function a Gaussian's standard deviation of 1.1 meV, which is four spacings of the lower half of the modes. The modes have Bose–Einstein statistics, and the structure is frozen at every temperature. Anharmonicity, the long free paths of sound waves, any electrons' heat and a film's interfaces are left out.", "known_error": "It usually reads low, and it failed its check on films. For about 55 bulk oxide glasses at room temperature, it gave a median 0.8 of the measured value, and 0.65 to 1.1 for eight in ten. About a quarter of those were measured as diffusivities, which we multiplied by our own heat capacities. For 19 oxide and nitride films the median was 0.8 too, but that range was 0.5 to 1.6, and it predicted the changes between one laboratory's films no better than assuming none. In–Zn and In–Ga–Zn oxides read 0.45 to 0.75, and no oxide of Hf or Zr could be checked. Other temperatures are nearly unchecked, and the cold values can be much lower still, as Si₃N₄'s was at 100 K.", "at_300_k_w_per_m_k": 0.756, "along_x_y_and_z_at_300_k_w_per_m_k": [0.718, 0.833, 0.716], "by_temperature_w_per_m_k": {"100 K": 0.418, "150 K": 0.555, "200 K": 0.647, "250 K": 0.711, "300 K": 0.756, "400 K": 0.811, "500 K": 0.841, "600 K": 0.859}}, "dielectric_response": {"method": "Perturbation theory in r²SCAN+rVV10 by our DFT code, on a shifted 2×2×2 mesh, with the ions' part from the harmonic modes at Γ. One soft mode can dominate that part in a cell.", "known_error": "These weren't themselves checked against measurements. In 356 oxide cells both constants were a median 2% above those of a method in VASP, whose static constant erred by about 25% against measured oxides. That one was 1.6 to 1.8 times too high for five of nine films with much La or Zr, and only 0.4 to 0.6 of the four highest measured constants, those of Nb₂O₅, SrTa₂O₆, LaLuO₃ and a bismuth borate.", "electronic_dielectric_constant": 4.15, "static_dielectric_constant": 16.2, "mean_born_charges_e": {"Ge": 3.53, "O": -2.02, "Sn": 4.18}}, "run_times": ["r²SCAN+rVV10 relaxation, perturbation theory with a field and Allen–Feldman sums in our DFT code (102 atoms): 693 s on 16 vCPUs (AMD EPYC)."]}